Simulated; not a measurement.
{"formula": "Eu3YV4O16", "space_group": "C222", "property": "relaxed structure and formation energy", "method": {"name": "r²SCAN", "program": "dft", "known_error": "On oxides and halides in our tests, it missed measured formation enthalpies by 0.07 eV per atom and volumes by 1% on average. Its competing phases and elements may have used any of our builds. Put on one zero, their energies agreed within 0.13 meV per atom in nine of ten, but about one magnetic run in fifty ended in another state."}, "notes": ["A learned potential took the relaxation's first steps, and DFT finished it. No distortion of lower symmetry was looked for, except any that an order of spins or orbitals brings, so the crystal may be unstable against one.", "The hull is built from a list of measured and predicted phases of these elements, in the same method. Most of those were relaxed by a learned potential and then loosely by DFT, which in a few left the potential's cell as it was.", "In our tests the cohesive energies of 22 transition metals missed by 0.4 eV per atom on average, and a compound carries its elements' errors in proportion.", "A label such as Eu1 counts that element's sites, in the structure's order.", "Our list of phases has no other structure of this formula, so none was compared.", "r²SCAN puts Eu's filled 4f levels too high, which narrows the gap of a compound of divalent Eu or closes it, and its volume can be 5% too small. It also binds trivalent Eu too weakly, by about 0.6 eV for each Eu atom beyond its usual error, in our test against measurement.", "Beside the open 4f shell of trivalent Ce, Eu or Yb, the gap in r²SCAN usually opens at the 4f levels, and was 4 to 8 times too narrow in our tests on five oxides.", "r²SCAN can choose the wrong magnetic order, or give one to a crystal that really has none."], "caution": "Some of these results are doubtful; see the notes after them.", "values": {"formation_energy_eV_per_atom": -3.058, "energy_above_hull_meV_per_atom": 1, "cohesive_energy_eV_per_atom": 6.18, "band_gap_eV": 0.6, "density_g_per_cm3": 5.05, "volume_Å3_per_atom": 13.76, "magnetic_order": "ferromagnetic", "kind_of_order_is_decided_in_this_method": false, "net_moment_μB_per_formula_unit": 18.0, "dimensions_of_bonding": 3, "is_polar": false, "nearest_neighbours_Å": {"V–O": 1.71, "Y–O": 2.32, "Eu–O": 2.34}, "neighbours": {"Eu1 and Eu2": "8 O at 2.34 to 2.48 Å", "Y": "8 O (4 at 2.32 and 4 at 2.44 Å) [distorted YO₈ triangular dodecahedron]", "V1, V2 and V3": "4 O at 1.71 Å [VO₄ tetrahedron, angles 99 to 115°]", "O1 and O4": "1 V at 1.71 Å, 1 Y at 2.32 to 2.44 Å and 1 Eu at 2.34 to 2.48 Å", "O2 and O3": "1 V at 1.71 Å and 2 Eu at 2.36 to 2.46 Å"}, "shortest_distances_of_other_pairs_Å": {"Eu–V": 3.17, "Y–V": 3.17, "V–V": 3.92, "Eu–Y": 3.93, "Eu–Eu": 3.95}, "lowest_mixture_of_other_formulas": [{"formula": "EuVO4", "space_group": "I4_1/amd", "share_of_atoms": 0.667, "formation_energy_eV_per_atom": -2.981, "structure_is_from": "the Materials Project"}, {"formula": "EuY3V4O16", "space_group": "C222", "share_of_atoms": 0.333, "formation_energy_eV_per_atom": -3.215, "structure_is_by_analogy": true}], "energy_above_that_mixture_meV_per_atom": 1}, "structure": {"cell": {"a": 6.341, "b": 10.188, "c": 10.226}, "sites": [["Eu", "2a", 0, 0, 0], ["Eu", "4k", 0.25, 0.25, 0.2515], ["Y", "2c", 0.5, 0, 0.5], ["V", "2b", 0, 0.5, 0], ["V", "2d", 0, 0, 0.5], ["V", "4k", 0.25, 0.25, 0.7467], ["O", "8l", 0.0801, 0.3431, 0.6561], ["O", "8l", 0.0783, 0.1591, 0.8381], ["O", "8l", 0.1718, 0.4091, 0.0911], ["O", "8l", 0.1741, 0.0906, 0.4101]], "relaxed_in": "r²SCAN", "before_relaxation": {"source": "a guess, made by putting other elements into another crystal's structure, and relaxing or resizing it with learned potentials", "space_group": "C222", "cell": {"a": 6.358, "b": 10.23, "c": 10.233}, "sites": [["Eu", "2a", 0, 0, 0], ["Eu", "4k", 0.25, 0.25, 0.2517], ["Y", "2c", 0.5, 0, 0.5], ["V", "2b", 0, 0.5, 0], ["V", "2d", 0, 0, 0.5], ["V", "4k", 0.25, 0.25, 0.746], ["O", "8l", 0.0783, 0.3424, 0.6547], ["O", "8l", 0.0791, 0.1587, 0.8381], ["O", "8l", 0.1718, 0.4082, 0.0911], ["O", "8l", 0.1749, 0.0903, 0.4094]]}}, "notes_on_the_results": {"notes": ["The lowest orders that were compared lie within 1 meV per magnetic atom of each other, so in this method the crystal would order only below about 10 K, if at all, unless other pairs of spins couple more strongly.", "Through its 8 O, Eu1 shares edges with 4 Eu and 2 V, and corners with 4 V. Through its 8 O, Eu2 shares edges with 2 Eu, 2 Y and 2 V, and corners with 4 V. Through its 8 O, Y shares edges with 4 Eu and 2 V, and corners with 4 V. Through its 4 O, V1 shares edges with 2 Eu, and corners with 4 Eu. Through its 4 O, V2 shares edges with 2 Y, and corners with 4 Eu. Through its 4 O, V3 shares edges with 2 Eu, and corners with 2 Eu and 2 Y.", "The formation energy is relative to distorted bcc Eu (antiferromagnetic in r²SCAN), hcp Y (ferromagnetic in r²SCAN, unlike the real metal; the moments lower that metal by about 40 meV per Y atom), bcc V and O₂ molecules.", "The relaxed crystal is itself among the listed phases, one built by analogy with a form of Gd₃YV₄O₁₆.", "Its Eu has a moment of about 6 μB, which marks it as trivalent, or nearly so. The real trivalent ion has no moment in its ground state, since its orbital moment, which is left out here, cancels its spin. r²SCAN also puts its one empty majority-spin 4f level at or just above the Fermi level, which closes any real gap or makes it far too narrow.", "The magnetic order is undecided, since the lowest states are too close to rank with confidence.", "Whether the band gap is direct is left open, since the calculated cell is nearly 2 copies of a smaller one, whose bands it folds together."]}, "run_times": {"relaxation_and_ground_state": ["The learned potential PET-OMat, first guess at the structure, which DFT may not use (24 atoms): 11 s on 4 vCPUs (AMD EPYC).", "r²SCAN single point (24 atoms, 32 k-points, spin-polarised): 70 s on 4 vCPUs (Intel Xeon).", "r²SCAN single point, 19 runs (spin-polarised): from 17 s (24 atoms, 75 k-points, light settings) to 1.9 min (48 atoms, 54 k-points, light settings) on 16 vCPUs, summing to 15 min.", "r²SCAN relaxation (24 atoms, 48 k-points, spin-polarised, 6 steps): 32 s on 16 vCPUs (Intel Xeon).", "r²SCAN single point with band energies, 2 runs (24 atoms, 120 k-points, spin-polarised): 32 s (bands at 37 k-points) and 94 s (bands at 94 k-points) on 16 vCPUs (Intel Xeon).", "Together these used 4.7 vCPU-hours."]}}